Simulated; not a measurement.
{"formula": "ZrV2", "space_group": "Fd-3m", "property": "relaxed structure and ground state", "method": {"name": "rev-vdW-DF2", "program": "VASP 6.6.1", "in_general": "The crystal is relaxed with density functional theory in VASP, a plane-wave PAW code, using rev-vdW-DF2, a nonlocal van der Waals functional, with spin. DFT starts from a learned potential's guess (PET-MAD or PET-OMat) where that lies near the starting structure, and from the starting structure too where the guess goes far. A few collinear magnetic orders are tried wherever a moment survives, and the relaxation keeps the starting symmetry unless such an order lowers it. All this is at 0 K, for perfectly ordered crystals, without zero-point energy, spin–orbit coupling or a Hubbard U. VASP gives the energies, forces and stresses, and our own optimiser moves the atoms and the cell, with the stress corrected for the finite cutoff."}, "structure": {"origin_choice": 2, "cell": {"a": 7.299}, "sites": [["Zr", "8a", 0.125, 0.125, 0.125], ["V", "16d", 0.5, 0.5, 0.5]], "relaxed_in": "rev-vdW-DF2", "starting_structure": "a measured one from the Crystallography Open Database", "before_relaxation": {"space_group": "Fd-3m", "origin_choice": 2, "cell": {"a": 7.439}, "sites": [["Zr", "8a", 0.125, 0.125, 0.125], ["V", "16d", 0.5, 0.5, 0.5]]}}, "values": {"volume_Å3_per_atom": 16.2, "density_g_per_cm3": 6.6, "formation_energy_eV_per_atom": 0.042, "band_gap_eV": 0.0, "magnetic_order": "none"}, "measured": ["Measured at an unlisted temperature: a = 7.439 Å (Physica Status Solidi, Sectio A: Applied Research 31, 655, 1975; COD 1539828). The relaxed volume is 5.5% smaller."], "notes_on_the_results": {"notes": ["Relaxed ZrV₂: space group Fd-3m, 6 atoms in the primitive cell, 16.20 Å³ per atom, 6.60 g/cm³", "Neighbours: Zr has 12 V at 3.03 Å and 4 Zr at 3.16 Å. V has 6 V at 2.58 Å and 6 Zr at 3.03 Å [icosahedron].", "Formation energy: 0.042 eV per atom, from hcp Zr (space group P6_3/mmc) and bcc V (space group Im-3m).", "Magnetism: no moments. No lower state came from starting with parallel or opposed spins.", "Band gap (rev-vdW-DF2): none, so it is a metal. The density of states at the Fermi level, averaged over about 0.1 eV, is 1.81 per eV per atom."]}, "run_times": {"this_calculation": ["VASP, rev-vdW-DF2 single point, 10 runs: from 33 s (6 atoms, 6×6×6 k-mesh, light settings) to 2.9 min (12 atoms, 108 k-points, spin-polarised, light settings) on 16 vCPUs, summing to 13 min.", "The learned potential PET-OMat, finite-difference Hessian to precondition DFT's relaxation (6 atoms): 7 s on 4 vCPUs (Intel Xeon).", "VASP, rev-vdW-DF2 relaxation (6 atoms, 6×6×6 k-mesh, 2 steps): 89 s on 16 vCPUs (Intel Xeon).", "VASP, rev-vdW-DF2 single point with band energies (6 atoms, 8×8×8 k-mesh, bands at 51 k-points): 74 s on 16 vCPUs (AMD EPYC).", "Together these used 4.3 vCPU-hours."]}}